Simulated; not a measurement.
{"formula": "In2CrF6", "space_group": "P-1", "property": "infrared spectrum", "method": {"name": "r²SCAN+U (U = 1 eV on Cr), from the harmonic vibrations at Γ and the Born charges, with those charges from Berry phases, and with the electronic permittivity in HSE06", "program": "dft", "known_error": "In our tests of r²SCAN on 200 measured infrared and Raman lines of 41 crystals, half of the frequencies were within 1.6% and nine in ten within 7%, soft ones worst, but no intensity was compared with a measurement; none of those tests was on a magnet."}, "notes": ["In our tests HSE06's electronic permittivity was 5% below the measured one in MnO, and 7 to 25% below PBEsol+U's in four oxides.", "By symmetry, the optical modes are 12Ag, seen in Raman spectra alone; and 12Au, seen in infrared spectra alone.", "Only a few kinds of bond are examined in naming a mode's motion, so it may also stretch others.", "The lines are at their harmonic, transverse frequencies. Stability away from Γ wasn't calculated. Intensities are areas, averaged over directions and for a mole of the formula as it's written. A relative one has the largest as 100, and is null where symmetry forbids the line. Only the main shares of the kinetic energy are given.", "The remaining notes are on the crystal's structure and ground state.", "In our tests on five chlorides and bromides, the gap in r²SCAN with a U was up to 1.5 eV too narrow. We have tested no fluoride, whose gap may be several eV too narrow.", "r²SCAN+U can choose the wrong magnetic order, or give one to a crystal that really has none."], "structure": {"cell": {"a": 5.016, "b": 5.027, "c": 5.645, "alpha": 74.39, "beta": 66.84, "gamma": 85.98}, "sites": [["In", "2i", 0.3915, 0.4189, 0.3446], ["Cr", "1a", 0, 0, 0], ["F", "2i", 0.042, 0.7626, 0.338], ["F", "2i", 0.2482, 0.3769, 0.0551], ["F", "2i", 0.3924, 0.9431, 0.7628]], "relaxed_in": "r²SCAN+U (U = 1 eV on Cr)", "starting_structure": "a calculated one from the Alexandria database"}, "values": {"infrared_active_lines": 12, "strongest_line_cm-1": 372, "its_intensity_km_per_mol": 625, "total_intensity_km_per_mol": 2625, "highest_polar_longitudinal_frequency_cm-1": 584, "lines": [{"frequency_cm-1": 83, "symmetry": "Ag", "relative_intensity": null, "raman_active": true, "kinetic_energy": "In 88%"}, {"frequency_cm-1": 106, "symmetry": "Au", "relative_intensity": 31, "raman_active": false, "kinetic_energy": "F 65%, In 22%"}, {"frequency_cm-1": 119, "symmetry": "Ag", "relative_intensity": null, "raman_active": true, "kinetic_energy": "F 81%, In 19%"}, {"frequency_cm-1": 120, "symmetry": "Au", "relative_intensity": 4, "raman_active": false, "kinetic_energy": "Cr 45%, F 40%"}, {"frequency_cm-1": 139, "symmetry": "Ag", "relative_intensity": null, "raman_active": true, "kinetic_energy": "In 67%, F 33%"}, {"frequency_cm-1": 145, "symmetry": "Au", "relative_intensity": 17, "raman_active": false, "kinetic_energy": "F 55%, In 27%, Cr 19%"}, {"frequency_cm-1": 154, "symmetry": "Au", "relative_intensity": 20, "raman_active": false, "kinetic_energy": "Cr 52%, F 39%"}, {"frequency_cm-1": 197, "symmetry": "Ag", "relative_intensity": null, "raman_active": true, "kinetic_energy": "F 62%, In 38%"}, {"frequency_cm-1": 220, "symmetry": "Au", "relative_intensity": 33, "raman_active": false, "kinetic_energy": "F 74%, Cr 19%"}, {"frequency_cm-1": 223, "symmetry": "Ag", "relative_intensity": null, "raman_active": true, "kinetic_energy": "F 53%, In 47%"}, {"frequency_cm-1": 223, "symmetry": "Au", "relative_intensity": 43, "raman_active": false, "kinetic_energy": "F 77%, In 20%"}, {"frequency_cm-1": 239, "symmetry": "Ag", "relative_intensity": null, "raman_active": true, "kinetic_energy": "F 95%"}, {"frequency_cm-1": 240, "symmetry": "Au", "relative_intensity": 19, "raman_active": false, "kinetic_energy": "F 91%"}, {"frequency_cm-1": 255, "symmetry": "Ag", "relative_intensity": null, "raman_active": true, "kinetic_energy": "F 85%"}, {"frequency_cm-1": 265, "symmetry": "Au", "relative_intensity": 24, "raman_active": false, "kinetic_energy": "F 91%"}, {"frequency_cm-1": 280, "symmetry": "Ag", "relative_intensity": null, "raman_active": true, "kinetic_energy": "F 100%"}, {"frequency_cm-1": 292, "symmetry": "Ag", "relative_intensity": null, "raman_active": true, "kinetic_energy": "F 93%"}, {"frequency_cm-1": 303, "symmetry": "Au", "relative_intensity": 19, "raman_active": false, "kinetic_energy": "F 73%, Cr 21%"}, {"frequency_cm-1": 353, "symmetry": "Ag", "relative_intensity": null, "raman_active": true, "kinetic_energy": "F 100%", "motion": "stretches Cr–F"}, {"frequency_cm-1": 372, "symmetry": "Au", "relative_intensity": 100, "raman_active": false, "kinetic_energy": "F 64%, Cr 33%", "motion": "stretches Cr–F"}, {"frequency_cm-1": 386, "symmetry": "Au", "relative_intensity": 33, "raman_active": false, "kinetic_energy": "F 81%"}, {"frequency_cm-1": 404, "symmetry": "Ag", "relative_intensity": null, "raman_active": true, "kinetic_energy": "F 90%"}, {"frequency_cm-1": 492, "symmetry": "Ag", "relative_intensity": null, "raman_active": true, "kinetic_energy": "F 97%", "motion": "stretches Cr–F"}, {"frequency_cm-1": 501, "symmetry": "Au", "relative_intensity": 79, "raman_active": false, "kinetic_energy": "F 64%, Cr 36%", "motion": "stretches Cr–F"}]}, "ground_state": {"method": "r²SCAN+U", "program": "dft", "energy_above_hull_meV_per_atom": 32, "magnetic_order": "antiferromagnetic"}, "notes_on_the_results": {"notes": ["The Born charges, as means over directions and each element's atoms, are 2.84 for In, 2.27 for Cr and −1.33 for F. A line's dipole needn't follow from the mean Born charges, since their principal values run from 1.81 to 2.71 for Cr and from −2.07 to −0.68 for F."]}, "run_times": {"this_property": ["r²SCAN+U finite-difference Γ-point phonons with their ground state (18 atoms, 72 k-points, spin-polarised): 4.6 min on 16 vCPUs (AMD EPYC).", "r²SCAN+U single point with Berry-phase polarisation, 28 runs (18 atoms, 120 k-points, spin-polarised): 15 to 45 s each on 16 vCPUs, summing to 15 min.", "HSE06 single point (18 atoms, 18 k-points, spin-polarised): 2.9 min on 16 vCPUs (AMD EPYC).", "HSE06 DFPT permittivity and Born charges with their ground state (18 atoms, 18 k-points, further k-points of its own for the field's response, spin-polarised): 3.3 min on 32 vCPUs (AMD EPYC).", "Together these used 7.8 vCPU-hours."]}}